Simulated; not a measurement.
{"formula": "LaAgPoS", "space_group": "R-3m", "property": "Bader charges", "method": {"name": "r²SCAN+rVV10, with Bader's analysis of the density", "program": "our DFT code", "known_error": "In our tests on over 100 crystals, our DFT code's and VASP's mean charges of an element differed by 0.01 e in the median, and by about 0.3 e at most, in perchlorates, where our DFT code's match a calculation with all the electrons."}, "notes": ["A Bader charge is not an oxidation state: in a salt it's usually smaller, and in an alloy it also counts how the atoms share the space.", "Our own script averages the atoms' charges, and gives any maximum of the density on a bond between two like atoms of a non-metal or metalloid to those atoms.", "The values leave out spin–orbit coupling.", "The remaining notes are on the crystal's structure and ground state.", "Nearly all the compounds of Po from which the hull is built are copies of like elements' compounds, so a missing competing phase is likelier than usual.", "Without spin–orbit coupling, the gap in r²SCAN+rVV10 of a compound of Pb, Bi or Po can be far wider than the real one, as it is in PbTe and Bi₂Te₃.", "With spin–orbit coupling a gap in r²SCAN+rVV10 is usually too narrow, so it needn't be nearer the real one than the gap without."], "structure": {"cell": {"a": 4.73, "c": 35.89}, "sites": [["La", "6c", 0, 0, 0.1159], ["Ag", "6c", 0, 0, 0.3087], ["Po", "6c", 0, 0, 0.3899], ["S", "6c", 0, 0, 0.1964]], "relaxed_in": "r²SCAN+rVV10", "starting_structure": "a guess, made by putting other elements into another crystal's structure, with its cell estimated from like compounds, by learned potentials and a fit to DFT's volumes"}, "values": {"mean_charges_e": {"La": 1.84, "Ag": 0.13, "Po": -0.7, "S": -1.27}, "mean_basin_volumes_Å3": {"La": 22.4, "Ag": 23.9, "Po": 39.3, "S": 30.3}}, "ground_state": {"method": "r²SCAN+rVV10", "program": "our DFT code", "energy_above_hull_meV_per_atom": 56, "magnetic_order": "none"}, "run_times": {"this_property": ["Our DFT code, r²SCAN+rVV10 single point with Bader charges (8 atoms, 200 k-points): 54 s on 4 vCPUs (Intel Xeon)."]}}